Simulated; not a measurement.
{"material": "amorphous Si₅₄Mg₄₀B₆ oxide", "nominal_atomic_percent": {"B": 2.33, "Mg": 15.56, "O": 61.09, "Si": 21.01}, "how_its_cells_were_made": "The learned potential PET-MAD-S 1.6 cooled 6 melts of about 99 atoms (starting temperature 4100 to 4500 K) at 110 to 120 K/ps, with its pressure corrected to DFT's, to 45% of their starting temperature, and then to 300 K in a few ps. VASP, in r²SCAN+rVV10 without spin, then relaxed each glass's atoms and volume at 0 K. Springs kept the hot anions from pairing. So fast a quench leaves more disorder than a real glass has, and the composition may really crystallise or unmix.", "cell": "Number 3 of 6. One cell's values scatter about the glass's.", "atoms_in_the_cell": {"B": 2, "Mg": 16, "O": 61, "Si": 21}, "structure": {"method": "A learned potential's quench, last relaxed in r²SCAN+rVV10 by our DFT code.", "cubic_cell_side_angstrom": 11.012, "positions_angstrom": {"B": [[6.19, 1.61, 4.34], [1.36, 4.55, 1.12]], "Mg": [[3.97, 6.26, 5.97], [10.07, 8.25, 9.31], [1.55, 3.12, 3.08], [8.07, 0.01, 4.82], [10.53, 5.59, 9.93], [10.16, 9.39, 3.09], [1.13, 4.37, 6.12], [7.49, 9.28, 8.72], [8.75, 1.57, 2.53], [6.6, 4.06, 4.57], [6.84, 5.65, 7.93], [3.02, 6.05, 0.54], [5.68, 9.73, 5.88], [10.75, 6.83, 1.67], [8.44, 0.28, 10.84], [9.86, 2.56, 5.58]], "O": [[0.99, 10.98, 5.96], [0.73, 3.28, 1.15], [10.27, 9.08, 5.27], [5.77, 9.96, 7.95], [3.49, 5.17, 9.98], [3.17, 8.06, 2.66], [2.01, 6.13, 6.7], [7.43, 4.89, 6.2], [3.96, 2.08, 6.09], [4.77, 4.64, 5.13], [8.97, 2.59, 8.01], [2.42, 3.75, 4.73], [10.21, 3.62, 10.12], [7.01, 7.66, 0.74], [5.67, 3.98, 8.94], [7.44, 2.2, 4.13], [4.67, 1.31, 8.54], [6.21, 5.32, 0.02], [4.68, 7.51, 10.67], [7.69, 3.16, 10.25], [7.6, 9.23, 5.63], [9.19, 3.75, 1.6], [5.42, 2.69, 0.34], [6.1, 0.39, 4.89], [10.86, 5.41, 2.96], [1.77, 8.82, 4.67], [4.81, 5.87, 7.65], [9.61, 7.02, 10.92], [0.88, 5.6, 0.39], [10.73, 0.59, 8.22], [9.07, 8.63, 7.71], [6.84, 7.29, 9.15], [10.15, 4.57, 5.91], [9.03, 0.85, 6.26], [0.38, 6.85, 8.78], [9.13, 8.06, 2.16], [9.86, 1.4, 0.64], [9.24, 10.97, 3.35], [4.73, 0.59, 1.76], [0.63, 8.54, 2.03], [2.47, 10.4, 1.58], [3.8, 9.94, 9.69], [2.48, 4.65, 1.84], [10.34, 2.88, 3.67], [2.26, 1.1, 7.96], [0.56, 2.5, 6.53], [8.96, 6.95, 5.64], [8.22, 0.18, 8.86], [8.45, 4.86, 3.94], [4.32, 8.15, 5.22], [8.69, 5.16, 8.77], [7.31, 1.03, 1.29], [3.24, 3.6, 7.97], [2.91, 7.71, 8.63], [1.04, 8.65, 7.18], [5.15, 2.52, 3.99], [8.73, 9.32, 10.62], [2.38, 8.15, 0.15], [3.79, 10.31, 3.84], [2.59, 1.57, 3.09], [5.94, 0.15, 10.41]], "Si": [[3.49, 8.39, 9.95], [0.78, 9.4, 5.8], [8.81, 5.36, 5.53], [10.24, 2.92, 0.6], [6.21, 6.91, 10.57], [3.94, 3.24, 4.93], [8.93, 8.48, 6.11], [1.59, 7.23, 7.8], [9.16, 0.95, 7.85], [4.2, 4.75, 8.65], [8.58, 8.06, 0.67], [0.87, 1.07, 7.16], [2.13, 8.84, 1.63], [6.2, 3.78, 10.47], [5.03, 10.85, 9.08], [3.32, 8.8, 4.13], [9.76, 4.29, 3.08], [3.54, 2.03, 7.64], [3.37, 0.32, 2.59], [5.83, 1.14, 0.74], [8.81, 3.65, 9.19]]}}, "density": {"method": "The volume that VASP's r²SCAN+rVV10 gave after the learned potential's quench.", "known_error": "It was 4% from the measured density (root mean square) in 45 oxide glasses and dense films.", "g_per_cm3": 2.46}, "thermal_conductivity": {"method": "Calculated by the harmonic theory of Allen and Feldman, in r²SCAN+rVV10 without spin, by our plane-wave PAW DFT code. That relaxed the cell's atoms again at its volume, to 0.003 eV/Å, and found its force constants by perturbation theory, at 500 eV and Γ. They were interpolated to 4×4×4 wavevectors, with the long-ranged forces of the Born charges. A mode's diffusivity sums its couplings to the others by the heat flux, and we gave that sum's delta function a Gaussian's standard deviation of 1.4 meV, which is four spacings of the lower half of the modes. The modes have Bose–Einstein statistics, and the structure is frozen at every temperature. Anharmonicity, the long free paths of sound waves, any electrons' heat and a film's interfaces are left out.", "known_error": "It usually reads low, and it failed its check on films. For about 55 bulk oxide glasses at room temperature, it gave a median 0.8 of the measured value, and 0.65 to 1.1 for eight in ten. About a quarter of those were measured as diffusivities, which we multiplied by our own heat capacities. For 19 oxide and nitride films the median was 0.8 too, but that range was 0.5 to 1.6, and it predicted the changes between one laboratory's films no better than assuming none. In–Zn and In–Ga–Zn oxides read 0.45 to 0.75, and no oxide of Hf or Zr could be checked. Other temperatures are nearly unchecked, and the cold values can be much lower still, as Si₃N₄'s was at 100 K.", "at_300_k_w_per_m_k": 0.949, "along_x_y_and_z_at_300_k_w_per_m_k": [0.951, 1.04, 0.858], "by_temperature_w_per_m_k": {"100 K": 0.456, "150 K": 0.653, "200 K": 0.788, "250 K": 0.882, "300 K": 0.949, "400 K": 1.04, "500 K": 1.09, "600 K": 1.12}}, "dielectric_response": {"method": "Perturbation theory in r²SCAN+rVV10 by our DFT code, on a shifted 2×2×2 mesh, with the ions' part from the harmonic modes at Γ. One soft mode can dominate that part in a cell.", "known_error": "These weren't themselves checked against measurements. In 356 oxide cells both constants were a median 2% above those of a method in VASP, whose static constant erred by about 25% against measured oxides. That one was 1.6 to 1.8 times too high for five of nine films with much La or Zr, and only 0.4 to 0.6 of the four highest measured constants, those of Nb₂O₅, SrTa₂O₆, LaLuO₃ and a bismuth borate.", "electronic_dielectric_constant": 2.35, "static_dielectric_constant": 5.62, "mean_born_charges_e": {"B": 1.95, "Mg": 1.98, "O": -1.64, "Si": 3.07}}, "run_times": ["r²SCAN+rVV10 relaxation, perturbation theory with a field and Allen–Feldman sums in our DFT code (100 atoms): 472 s on 16 vCPUs (AMD EPYC)."]}